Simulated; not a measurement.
{"formula": "Mg5Ag4Sn", "space_group": "P4/mmm", "property": "Bader charges", "method": {"name": "r²SCAN, with Bader's analysis of the density", "program": "our DFT code", "known_error": "In our tests on over 100 crystals, our DFT code's and VASP's mean charges of an element differed by 0.01 e in the median, and by about 0.3 e at most, in perchlorates, where our DFT code's match a calculation with all the electrons."}, "notes": ["Sites are numbered by element in the order of the structure's list, and are given only where an element's atoms differ by 0.05 e or more.", "A Bader charge is not an oxidation state: in a salt it's usually smaller, and in an alloy it also counts how the atoms share the space.", "Our own script averages the atoms' charges, and gives any maximum of the density on a bond between two like atoms of a non-metal or metalloid to those atoms.", "Electrons between the atoms, as in an electride, count as an atom's unless the density has a maximum there.", "The values leave out spin–orbit coupling."], "values": {"mean_charges_e": {"Mg": 1.54, "Ag": -1.61, "Sn": -1.28}, "charges_of_unlike_sites_e": {"Ag1": -1.56, "Ag2": -1.66}, "mean_basin_volumes_Å3": {"Mg": 6.6, "Ag": 30.5, "Sn": 36.8}}, "structure": {"cell": {"a": 3.331, "c": 17.251}, "sites": [["Mg", "1a", 0, 0, 0], ["Mg", "2g", 0, 0, 0.1889], ["Mg", "2g", 0, 0, 0.378], ["Ag", "2h", 0.5, 0.5, 0.0948], ["Ag", "2h", 0.5, 0.5, 0.2827], ["Sn", "1d", 0.5, 0.5, 0.5]], "relaxed_in": "r²SCAN", "starting_structure": "a calculated one from the Alexandria database"}, "ground_state": {"method": "r²SCAN", "program": "our DFT code", "energy_above_hull_meV_per_atom": 34, "magnetic_order": "none"}, "run_times": {"this_property": ["Our DFT code, r²SCAN single point with Bader charges (10 atoms, 484 k-points): 16 s on 4 vCPUs (AMD EPYC)."]}}